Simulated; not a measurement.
{"formula": "Ba6BiS2I3", "space_group": "C2/m", "property": "Bader charges", "method": {"name": "r²SCAN+rVV10, with Bader's analysis of the density", "program": "our DFT code", "known_error": "In our tests on over 100 crystals, our DFT code's and VASP's mean charges of an element differed by 0.01 e in the median, and by about 0.3 e at most, in perchlorates, where our DFT code's match a calculation with all the electrons."}, "notes": ["A Bader charge is not an oxidation state: in a salt it's usually smaller, and in an alloy it also counts how the atoms share the space.", "Our own script averages the atoms' charges, and gives any maximum of the density on a bond between two like atoms of a non-metal or metalloid to those atoms.", "Electrons between the atoms, as in an electride, count as an atom's unless the density has a maximum there.", "The values leave out spin–orbit coupling."], "values": {"mean_charges_e": {"Ba": 1.29, "Bi": -1.86, "S": -1.56, "I": -0.91}, "mean_basin_volumes_Å3": {"Ba": 30.5, "Bi": 57.6, "S": 38.0, "I": 52.2}}, "structure": {"cell": {"a": 8.203, "b": 14.218, "c": 8.565, "beta": 108.72}, "sites": [["Ba", "4i", 0.2818, 0, 0.788], ["Ba", "8j", 0.2483, 0.1758, 0.2165], ["Bi", "2a", 0, 0, 0], ["S", "4g", 0, 0.3324, 0], ["I", "2d", 0, 0.5, 0.5], ["I", "4h", 0, 0.1591, 0.5]], "relaxed_in": "r²SCAN+rVV10", "starting_structure": "a calculated one from the Alexandria database"}, "ground_state": {"method": "r²SCAN+rVV10", "program": "our DFT code", "energy_above_hull_meV_per_atom": 8, "magnetic_order": "none"}, "run_times": {"this_property": ["Our DFT code, r²SCAN+rVV10 single point with Bader charges (12 atoms, 192 k-points): 12 s on 16 vCPUs (AMD EPYC)."]}}